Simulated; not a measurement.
{"formula": "Zr3TiCo8", "space_group": "R3m", "property": "Bader charges", "method": {"name": "r²SCAN, with Bader's analysis of the density", "program": "our DFT code", "known_error": "In our tests on over 100 crystals, our DFT code's and VASP's mean charges of an element differed by 0.01 e in the median, and by about 0.3 e at most, in perchlorates, where our DFT code's match a calculation with all the electrons."}, "notes": ["A Bader charge is not an oxidation state: in a salt it's usually smaller, and in an alloy it also counts how the atoms share the space.", "Our own script averages the atoms' charges, and gives any maximum of the density on a bond between two like atoms of a non-metal or metalloid to those atoms.", "Electrons between the atoms, as in an electride, count as an atom's unless the density has a maximum there.", "The remaining notes are on the crystal's structure and ground state.", "r²SCAN puts the magnetic metals Cr, Fe and Co too low in energy beside many of their compounds, so one that has been made can seem unstable, most of all where that element is among its competing phases.", "r²SCAN can give a metal moments that are too large, or that the real one lacks, and can choose the wrong order."], "structure": {"cell": {"a": 4.869, "c": 23.87}, "sites": [["Zr", "3a", 0, 0, 0], ["Zr", "3a", 0, 0, 0.1266], ["Zr", "3a", 0, 0, 0.506], ["Ti", "3a", 0, 0, 0.6292], ["Co", "3a", 0, 0, 0.3148], ["Co", "3a", 0, 0, 0.8148], ["Co", "9b", 0.1673, 0.8327, 0.3974], ["Co", "9b", 0.1661, 0.8339, 0.8991]], "relaxed_in": "r²SCAN", "starting_structure": "a calculated one from the Alexandria database"}, "values": {"mean_charges_e": {"Zr": 1.42, "Ti": 1.29, "Co": -0.7}, "mean_basin_volumes_Å3": {"Zr": 13.6, "Ti": 10.8, "Co": 14.0}}, "ground_state": {"method": "r²SCAN", "program": "our DFT code", "energy_above_hull_meV_per_atom": 49, "magnetic_order": "ferrimagnetic"}, "run_times": {"this_property": ["Our DFT code, r²SCAN single point with Bader charges (12 atoms, 500 k-points, spin-polarised): 68 s on 16 vCPUs (Intel Xeon)."]}}